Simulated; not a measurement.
{"formula": "Na2MgSiO4", "space_group": "Pc", "property": "refractive index and optical absorption", "method": {"name": "r²SCAN by independent particles, moved to HSE06's gap, without excitons, local fields, phonons or spin–orbit coupling", "program": "dft", "known_error": "In our tests on 54 crystals with direct gaps over 1.2 eV, it missed the refractive index measured below the gap by 3% on average, while Abbe numbers were about a quarter too high, and absorption near the edge was often only half the measured."}, "notes": ["The remaining notes are on the crystal's structure and ground state.", "The gap in r²SCAN is typically 20 to 30% too narrow, by our tests."], "structure": {"cell": {"a": 5.246, "b": 5.491, "c": 8.725, "beta": 126.8}, "sites": [["Na", "2a", 0, 0.1702, 0], ["Na", "2a", 0.2516, 0.3161, 0.7553], ["Mg", "2a", 0.735, 0.3147, 0.2494], ["Si", "2a", 0.483, 0.1864, 0.502], ["O", "2a", 0.1458, 0.2122, 0.4729], ["O", "2a", 0.4328, 0.2893, 0.3095], ["O", "2a", 0.5873, 0.1016, 0.0321], ["O", "2a", 0.7544, 0.3436, 0.6928]], "relaxed_in": "r²SCAN", "starting_structure": "a measured one from the Crystallography Open Database"}, "values": {"refractive_index_at_long_wavelengths": 1.53, "electronic_permittivity": 2.35, "refractive_index_at_589_nm": 1.55, "birefringence_at_long_wavelengths": 0.007, "birefringence_at_589_nm": 0.007, "abbe_number": 60, "onset_of_direct_absorption_at_1_per_μm_eV": 6.51, "onset_above_band_gap_eV": 0.87, "onset_of_direct_absorption_at_10_per_μm_eV": 6.93, "direct_absorption_at_589_nm_per_μm": 0, "efficiency_of_an_ideal_solar_cell_0.5_μm_thick_by_direct_absorption_percent": 0.0}, "measured": ["Measured on Na2MgSiO4 (isometric): refractive index 1.523 (at 589 nm)."], "ground_state": {"method": "r²SCAN", "program": "dft", "energy_above_hull_meV_per_atom": 0, "magnetic_order": "none"}, "notes_on_the_results": {"notes": ["Every transition is moved up by 1.09 eV, which makes the least direct gap 5.75 eV, as in HSE06. The band gap in HSE06 is 5.64 eV, and without phonons nothing is absorbed between the two.", "The transition across r²SCAN's least direct gap, at Γ, is forbidden or nearly so: its Kane energy 2|p|²/m is under 0.01 eV. The first transition at that point whose mean Kane energy is 1 eV or more lies 0.78 eV higher.", "Direct absorption that is under 1 per μm, but can still matter in a thick piece, begins at the least direct gap of 5.75 eV.", "Some polarisation reaches 1 per μm at 6.47 eV, and at 6.63 eV all of them do, a spread of 0.16 eV. The first polarisation lies at 12° from a and the last perpendicular to the ab plane, 77° apart.", "Up to 13 eV, the mean ε₂, smoothed, has peaks of 2.5 at 10.6 eV and 2.2 at 12.2 eV.", "The onsets share the error of HSE06's gap. In our tests on crystals other than halides to which it gave 4 to 6 eV, HSE06 missed 14 measured band gaps by 0.4 eV on average, nearly always too narrow, and 28 edges of absorption by as much, either way."]}, "run_times": {"this_property": ["HSE06 single point with band energies (16 atoms, 36 k-points, bands at 6 k-points): 26 s on 16 vCPUs (AMD EPYC).", "r²SCAN single point with independent-particle optics, 2 runs (16 atoms, 100 k-points): 29 s (1 k-point for the optics, 30 empty bands) and 4.5 min (46 empty bands) on 4 vCPUs (AMD EPYC).", "Together these used 27 vCPU-minutes."]}}